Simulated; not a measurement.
{"material": "amorphous In₇₄W₁₈Zn₈ oxide", "nominal_atomic_percent": {"In": 27.11, "O": 63.37, "W": 6.59, "Zn": 2.93}, "how_its_cells_were_made": "The learned potential PET-MAD-S 1.6 cooled 6 melts of about 102 atoms (starting temperature 3100 to 3300 K) at 67 to 72 K/ps, with its pressure corrected to DFT's, to 45% of their starting temperature, and then to 300 K in a few ps. VASP, in r²SCAN+rVV10 without spin, then relaxed each glass's atoms and volume at 0 K. Springs kept the hot anions from pairing. So fast a quench leaves more disorder than a real glass has, and the composition may really crystallise or unmix.", "cell": "Number 6 of 6. One cell's values scatter about the glass's.", "atoms_in_the_cell": {"In": 28, "O": 63, "W": 6, "Zn": 3}, "structure": {"method": "A learned potential's quench, last relaxed in r²SCAN+rVV10 by our DFT code.", "cubic_cell_side_angstrom": 11.048, "positions_angstrom": {"In": [[8.64, 2.72, 1.46], [5.67, 3.11, 0.2], [9.38, 6.74, 8.18], [8.68, 1.04, 4.53], [8.43, 8.59, 2.62], [0.23, 10.08, 1.82], [2.77, 4.29, 2.05], [4.22, 8.21, 8.21], [8.45, 5.82, 4.48], [6.27, 5.75, 8.13], [6.12, 8.82, 10.87], [4.75, 6.28, 4.89], [0.98, 1.5, 7.18], [0.96, 1.2, 10.51], [3.23, 3.11, 5.21], [9.4, 9.96, 7.5], [1.24, 6.6, 9.02], [0.42, 2.72, 3.56], [10.9, 6.23, 1.81], [3.26, 3.61, 8.88], [5.97, 3.5, 3.48], [9.39, 3.74, 7.13], [9.55, 9.03, 10.55], [8.68, 1.53, 9.58], [0.36, 10.59, 4.75], [3.95, 0.31, 9.94], [10.98, 4.16, 10.52], [6.99, 8.89, 5.9]], "O": [[2.39, 8.29, 9.17], [8.53, 6.84, 10.36], [2.18, 9.42, 4.58], [8.67, 10.57, 9.28], [4.6, 2.25, 9.7], [1.34, 4.23, 4.91], [8.79, 6.28, 2.37], [2.23, 9.3, 1.98], [8.06, 5.44, 7.21], [0.3, 10.35, 6.85], [5.28, 2.58, 5.29], [5.4, 7.23, 6.66], [6.61, 7.02, 1.22], [9.75, 10.22, 3.46], [4.18, 11.02, 3.45], [7.07, 1.51, 3.19], [5.24, 4.01, 7.54], [7.98, 7.81, 4.48], [4.08, 4.62, 3.79], [5.0, 2.1, 2.01], [6.76, 10.03, 3.1], [10.22, 2.07, 8.1], [6.97, 4.18, 1.73], [9.25, 4.61, 0.57], [7.9, 9.34, 0.7], [2.28, 6.46, 2.21], [1.65, 3.13, 10.11], [5.26, 9.89, 5.46], [0.43, 6.73, 6.92], [0.18, 6.86, 3.95], [7.57, 2.86, 8.33], [2.37, 3.07, 7.1], [2.82, 0.9, 5.62], [5.37, 10.69, 0.86], [4.45, 7.89, 3.49], [7.87, 2.6, 5.83], [1.98, 0.46, 8.79], [5.08, 9.79, 9.34], [10.17, 2.18, 11.02], [6.54, 5.17, 4.62], [4.18, 7.85, 0.58], [0.95, 0.59, 2.94], [10.61, 8.34, 8.87], [0.65, 4.22, 1.98], [11.04, 10.47, 10.9], [0.69, 6.08, 10.94], [2.62, 6.47, 5.4], [10.91, 1.55, 5.32], [10.33, 8.27, 1.46], [8.13, 8.29, 7.52], [8.25, 10.62, 5.91], [10.5, 4.99, 8.62], [5.74, 1.01, 7.41], [3.19, 9.66, 7.04], [5.56, 7.16, 9.48], [4.1, 4.54, 0.53], [6.67, 4.9, 10.3], [2.67, 0.62, 0.47], [9.45, 2.59, 3.29], [2.53, 2.58, 3.26], [3.17, 5.68, 8.91], [10.05, 4.95, 5.45], [7.36, 1.84, 0.12]], "W": [[3.29, 7.91, 2.13], [3.52, 10.31, 5.4], [0.89, 5.97, 5.33], [6.32, 2.55, 6.95], [7.7, 5.76, 0.55], [5.72, 0.3, 2.49]], "Zn": [[2.81, 0.92, 2.31], [4.23, 6.12, 10.54], [1.37, 9.65, 8.36]]}}, "density": {"method": "The volume that VASP's r²SCAN+rVV10 gave after the learned potential's quench.", "known_error": "It was 4% from the measured density (root mean square) in 45 oxide glasses and dense films.", "g_per_cm3": 6.8}, "thermal_conductivity": {"method": "Calculated by the harmonic theory of Allen and Feldman, in r²SCAN+rVV10 without spin, by our plane-wave PAW DFT code. That relaxed the cell's atoms again at its volume, to 0.003 eV/Å, and found its force constants by perturbation theory, at 500 eV and Γ. They were interpolated to 4×4×4 wavevectors, with the long-ranged forces of the Born charges. A mode's diffusivity sums its couplings to the others by the heat flux, and we gave that sum's delta function a Gaussian's standard deviation of 0.97 meV, which is four spacings of the lower half of the modes. The modes have Bose–Einstein statistics, and the structure is frozen at every temperature. Anharmonicity, the long free paths of sound waves, any electrons' heat and a film's interfaces are left out.", "known_error": "It usually reads low, and it failed its check on films. For about 55 bulk oxide glasses at room temperature, it gave a median 0.8 of the measured value, and 0.65 to 1.1 for eight in ten. About a quarter of those were measured as diffusivities, which we multiplied by our own heat capacities. For 19 oxide and nitride films the median was 0.8 too, but that range was 0.5 to 1.6, and it predicted the changes between one laboratory's films no better than assuming none. In–Zn and In–Ga–Zn oxides read 0.45 to 0.75, and no oxide of Hf or Zr could be checked. Other temperatures are nearly unchecked, and the cold values can be much lower still, as Si₃N₄'s was at 100 K.", "at_300_k_w_per_m_k": 0.674, "along_x_y_and_z_at_300_k_w_per_m_k": [0.672, 0.673, 0.677], "by_temperature_w_per_m_k": {"100 K": 0.405, "150 K": 0.515, "200 K": 0.589, "250 K": 0.639, "300 K": 0.674, "400 K": 0.716, "500 K": 0.74, "600 K": 0.754}}, "dielectric_response": {"method": "Perturbation theory in r²SCAN+rVV10 by our DFT code, on a shifted 2×2×2 mesh, with the ions' part from the harmonic modes at Γ. One soft mode can dominate that part in a cell.", "known_error": "These weren't themselves checked against measurements. In 356 oxide cells both constants were a median 2% above those of a method in VASP, whose static constant erred by about 25% against measured oxides. That one was 1.6 to 1.8 times too high for five of nine films with much La or Zr, and only 0.4 to 0.6 of the four highest measured constants, those of Nb₂O₅, SrTa₂O₆, LaLuO₃ and a bismuth borate.", "electronic_dielectric_constant": 4.31, "static_dielectric_constant": 15.3, "mean_born_charges_e": {"In": 3.34, "O": -2.1, "W": 5.36, "Zn": 2.21}}, "run_times": ["r²SCAN+rVV10 relaxation, perturbation theory with a field and Allen–Feldman sums in our DFT code (100 atoms): 630 s on 16 vCPUs (AMD EPYC)."]}